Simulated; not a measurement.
{"formula": "LiSr2Pt4Si3", "space_group": "P-4m2", "property": "relaxed structure and formation energy", "method": {"name": "r²SCAN", "program": "our DFT code", "known_error": "On alloys and other crystals with few anions or none in our tests, it missed measured formation enthalpies by 0.05 eV per atom and volumes by 1.5% on average. Its competing phases and elements may have used any of our builds. Put on one zero, their energies agreed within 0.13 meV per atom in nine of ten, but about one magnetic run in fifty ended in another state."}, "notes": ["A learned potential took the relaxation's first steps, and DFT finished it. No distortion of lower symmetry was looked for, except any that an order of spins or orbitals brings, so the crystal may be unstable against one.", "The values with spin–orbit coupling rest on a further run, with no atom moved. All the others leave it out. In our tests on six compounds, our DFT code and VASP differed by 0.01 eV per atom on average in the coupling's effect on the formation energy.", "The hull is built from a list of measured and predicted phases of these elements, in the same method. Most of those were relaxed by a learned potential and then loosely by DFT, which in a few left the potential's cell as it was.", "In our tests the cohesive energies of 22 transition metals missed by 0.4 eV per atom on average, and a compound carries its elements' errors in proportion.", "The states at the Fermi level are averaged over about 0.1 eV.", "A label such as Pt1 counts that element's sites, in the structure's order.", "The formation energy is relative to bcc Li, fcc Sr (ferromagnetic in r²SCAN, unlike the real metal; the moments lower that metal by about 8 meV per Sr atom), fcc Pt and diamond Si.", "Our list of phases has no other structure of this formula, so none was compared."], "values": {"formation_energy_eV_per_atom": -0.967, "energy_above_hull_meV_per_atom": 20, "cohesive_energy_eV_per_atom": 5.16, "band_gap_eV": 0.0, "states_at_fermi_level_per_eV_per_atom": 0.5, "unenhanced_sommerfeld_coefficient_mJ_per_K2_per_mol_of_atoms": 1.18, "density_g_per_cm3": 9.48, "volume_Å3_per_atom": 18.33, "magnetic_order": "none", "formation_energy_with_spin_orbit_eV_per_atom": -0.946, "band_gap_with_spin_orbit_eV": 0.0, "states_at_fermi_level_with_spin_orbit_per_eV_per_atom": 0.52, "dimensions_of_bonding": 3, "is_polar": false, "nearest_neighbours_Å": {"Pt–Si": 2.44, "Li–Pt": 2.51, "Sr–Pt": 3.23}, "neighbours": {"Li": "4 Pt at 2.51 Å, 4 Si at 3.02 Å and 4 Sr at 3.25 Å", "Sr": "8 Pt (4 at 3.23 and 4 at 3.34 Å), 2 Li at 3.25 Å and 6 Si (2 at 3.25 and 4 at 3.29 Å) [1 more Si at 3.82 Å]", "Pt1 and Pt2": "4 Si at 2.48 Å, 4 Pt at 3.02 Å and 4 Sr at 3.34 Å", "Pt3": "3 Si (1 at 2.44 and 2 at 2.51 Å), 2 Li at 2.51 Å and 4 Sr at 3.23 Å", "Si1": "4 Pt at 2.51 Å, 4 Li at 3.02 Å and 4 Sr at 3.25 Å [distorted cuboctahedron]", "Si2": "5 Pt (1 at 2.44 and 4 at 2.48 Å) and 4 Sr at 3.29 Å [1 more Sr at 3.82 Å]"}, "shortest_distances_of_other_pairs_Å": {"Si–Si": 3.93}, "lowest_mixture_of_other_formulas": [{"formula": "SrPt2Si", "space_group": "Cmcm", "share_of_atoms": 0.4, "formation_energy_eV_per_atom": -1.045, "structure_is_from": "our own calculations"}, {"formula": "LiPtSi", "space_group": "Pnma", "share_of_atoms": 0.3, "formation_energy_eV_per_atom": -0.801, "structure_is_from": "OQMD"}, {"formula": "SrPtSi", "space_group": "P2_13", "share_of_atoms": 0.3, "formation_energy_eV_per_atom": -1.095, "structure_is_from": "the Materials Project"}], "energy_above_that_mixture_meV_per_atom": 20}, "structure": {"cell": {"a": 4.274, "c": 10.033}, "sites": [["Li", "1a", 0, 0, 0], ["Sr", "2g", 0, 0.5, 0.2443], ["Pt", "1c", 0.5, 0.5, 0.5], ["Pt", "1d", 0, 0, 0.5], ["Pt", "2g", 0, 0.5, 0.8681], ["Si", "1b", 0.5, 0.5, 0], ["Si", "2g", 0, 0.5, 0.625]], "relaxed_in": "r²SCAN", "before_relaxation": {"source": "a calculated one from the Alexandria database", "space_group": "P-4m2", "cell": {"a": 4.324, "c": 10}, "sites": [["Li", "1a", 0, 0, 0], ["Sr", "2g", 0, 0.5, 0.2443], ["Pt", "1c", 0.5, 0.5, 0.5], ["Pt", "1d", 0, 0, 0.5], ["Pt", "2g", 0, 0.5, 0.8685], ["Si", "1b", 0.5, 0.5, 0], ["Si", "2g", 0, 0.5, 0.6241]]}}, "notes_on_the_results": {"notes": ["The relaxed crystal is itself among the listed phases, one from Alexandria.", "No lower state came from starting with parallel or opposed spins."]}, "run_times": {"relaxation_and_ground_state": ["The learned potential PET-MAD, first guess at the structure, which DFT may not use (10 atoms): 13 s on 4 vCPUs (Intel Xeon).", "Our DFT code, r²SCAN single point, 9 runs (10 atoms): from 11 s (192 k-points, light settings) to 32 s (486 k-points) on 4 vCPUs (Intel Xeon), summing to 3.4 min.", "Our DFT code, r²SCAN single point, 3 runs (20 atoms, spin-polarised, light settings): from 15 s (96 k-points) to 37 s (128 k-points) on 16 vCPUs (Intel Xeon), summing to 73 s.", "Our DFT code, r²SCAN relaxation (10 atoms, 196 k-points, 7 steps): 25 s on 4 vCPUs (Intel Xeon).", "Our DFT code, r²SCAN relaxation (10 atoms, 486 k-points, 5 steps): 27 s on 16 vCPUs (Intel Xeon).", "Our DFT code, r²SCAN single point with band energies (10 atoms, 256 k-points, bands at 126 k-points): 16 s on 16 vCPUs (Intel Xeon).", "Our DFT code, r²SCAN single point with density of states (10 atoms, 147 k-points, 1,176-point k-mesh for the density of states): 24 s on 4 vCPUs (Intel Xeon).", "Our DFT code, r²SCAN+SOC single point with density of states (10 atoms, 147 k-points, 1,176-point k-mesh for the density of states): 49 s on 16 vCPUs (Intel Xeon).", "Together these used 62 vCPU-minutes."]}}